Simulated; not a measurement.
{"formula": "Co3(PO4)2·H2O", "space_group": "P2_1/c", "property": "band gap and magnetic moments under pressure", "method": {"name": "r²SCAN+U (U = 2.3 eV on Co), from cells of slightly less and more volume with the shape and atoms relaxed, at 0 K", "program": "dft", "known_error": "In our tests of r²SCAN on nine mostly stiff crystals without moments, the gap's dE/d ln V was on average 1.0 eV from the measured one and its dE/dP 7 meV per GPa, though a soft crystal's error per GPa can be many times that, and those tests say nothing of a magnet's slopes."}, "notes": ["The remaining notes are on the crystal's structure and ground state.", "In our tests on oxides, the gap in r²SCAN with a U missed measured ones by 0.5 eV on average, and was about as often too wide as too narrow.", "r²SCAN+U can choose the wrong magnetic order, or give one to a crystal that really has none."], "values": {"gap_slope_with_pressure_meV_per_GPa": -47.0, "gap_slope_with_log_volume_eV": 3.36, "least_direct_gap_slope_with_log_volume_eV": 3.61, "log_moment_slope_with_log_volume": 0.06, "hydrostatic_bulk_modulus_GPa": 71.4}, "structure": {"cell": {"a": 8.736, "b": 4.881, "c": 16.818, "beta": 95.88}, "sites": [["Co", "4e", 0.068, 0.2108, 0.3468], ["Co", "4e", 0.168, 0.295, 0.0582], ["Co", "4e", 0.4347, 0.5075, 0.3234], ["H", "4e", 0.4122, 0.702, 0.0669], ["H", "4e", 0.429, 0.0526, 0.4078], ["P", "4e", 0.1844, 0.7088, 0.4458], ["P", "4e", 0.2643, 0.0172, 0.2211], ["O", "4e", 0.0383, 0.6479, 0.9024], ["O", "4e", 0.1138, 0.64, 0.711], ["O", "4e", 0.1406, 0.0992, 0.9525], ["O", "4e", 0.2164, 0.675, 0.0305], ["O", "4e", 0.2468, 0.2422, 0.2855], ["O", "4e", 0.3099, 0.1599, 0.1446], ["O", "4e", 0.3181, 0.7489, 0.397], ["O", "4e", 0.4046, 0.6684, 0.7453], ["O", "4e", 0.4788, 0.2317, 0.4159]], "relaxed_in": "r²SCAN+U (U = 2.3 eV on Co)", "starting_structure": "a measured one from the Crystallography Open Database"}, "ground_state": {"method": "r²SCAN+U", "program": "dft", "energy_above_hull_meV_per_atom": 12, "band_gap_eV": 3.41, "magnetic_order": "antiferromagnetic"}, "notes_on_the_results": {"notes": ["With 2% less and more volume (steps of 0.02 in ln V), and the shape and atoms relaxed, in the same magnetic order, the pressure changes by +1.47 and −1.39 GPa, which is a bulk modulus of 71.4 GPa. Each 1% of volume changes a by 0.21%, b by 0.36% and c by 0.44%, and the angles too.", "The r²SCAN+U gap changes by −65 meV when squeezed and by +70 meV when stretched, so dE/d ln V is 3.36 eV and dE/dP is −47.0 meV per GPa.", "The least direct gap changes by −69 meV when squeezed and by +75 meV when stretched, so its dE/d ln V is 3.61 eV and its dE/dP is −50.6 meV per GPa.", "The integral of the spin density's size, which is 0.55 μB per atom, changes by −0.11% when squeezed and by +0.11% when stretched, so d ln m/d ln V is 0.06."]}, "run_times": {"this_property": ["r²SCAN+U relaxation in a fixed cell, 9 runs (64 atoms, 70 k-points, spin-polarised): from 7.1 min (2 steps) to 21 min (7 steps) on 16 vCPUs (Intel Xeon), summing to 2.0 h.", "r²SCAN+U single point with band energies, 3 runs (64 atoms, 70 k-points, bands at 59 k-points, spin-polarised): 2.4 to 4.5 min each on 16 vCPUs, summing to 10 min.", "Together these used 35 vCPU-hours."]}}